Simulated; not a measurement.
{"material": "amorphous Zn₄₅In₃₉W₁₆ oxide", "family": "amorphous oxide semiconductors", "design": {"base": "Zn", "second": "In", "second_percent": 39, "third": "W", "third_percent": 16, "fourth": null, "fourth_percent": 0}, "nominal_atomic_percent": {"In": 15.51, "O": 60.24, "W": 6.36, "Zn": 17.89}, "method": "The learned potential PET-MAD-S 1.6 cooled 6 melts of about 100 atoms (starting temperature 2900 to 3400 K) at 63 to 220 K/ps, with its pressure corrected to DFT's, to 45% of their starting temperature, and then to 300 K in a few ps. r²SCAN+rVV10 then relaxed each glass's atoms and volume at 0 K. Springs kept the hot anions from pairing. So fast a quench leaves more disorder than a real glass has, and the composition may really crystallise or unmix. VASP then calculated the cells in r²SCAN+rVV10 at one k-point, without spin. A cell counts as relaxed if no force is over 0.15 eV/Å. A learned potential proposes how the ions follow a strain or a field, and directions in which it slides are pinned. That can leave one cell's modulus a fifth too high. The moduli are Voigt's averages, an upper bound. Neighbours are counted within 1.32 times the cation's usual distance to its three nearest anions, and their means are over the cations. The mean bond length averages each kind of bond's median. The formation energy is from the elements' crystals and molecules, whose runs had their own cutoff and k-meshes, with no correction. The electrons' responses are plain r²SCAN's. ε∞ is from our DFT code, by perturbation theory on a 3×3×3 mesh, with the cells as VASP had relaxed them. The ions' part of κ is VASP's, with Born charges from a finite field at one k-point. The spectrum is VASP's, of independent electrons on a 3×3×3 mesh, with the empty bands raised by HSE06's shift. Tauc's line is fitted where α is 30,000 to 200,000 per cm, and no gap is given where it ends well below the cells' lowest transitions. The index is at 633 nm, from our DFT code's ε∞, with that spectrum's dispersion.", "check_against_measurements": {"summary": "Against measurements on dense films and bulk glasses of oxides and oxynitrides, this method's mean error, and its root-mean-square error in a change, were: density 1% low and 5% (45 cases); Young's modulus 18% low and 21% (29 cases); index 1% high and 3% (34 cases); dielectric constant κ 3% low and 37% (76 cases); Tauc gap 13% low and 23% (31 cases, and 1 with no value). Over amorphous materials of all sorts, they were 1% high and 2% for 50 bond lengths, and 1% high and 13% for 53 coordination numbers. No formation energy or thermal conductivity was compared. Those cases had ε∞ from VASP's finite field at one k-point, so the index and κ with our DFT code's ε∞ haven't been compared with measurements.", "properties": {"density": {"bar": "met", "least_change_taken_as_resolved": "12%"}, "Young's modulus": {"bar": "missed, with an error in a change of 21% (23% among films), against a bar of 11% and 64% for predicting no change", "least_change_taken_as_resolved": "26%"}, "refractive index": {"bar": "missed, with an error in a change of 4.1% among films, against a bar of 3.5% and 19% for predicting no change", "least_change_taken_as_resolved": "7%"}, "dielectric constant κ": {"bar": "missed, with an error in a change of 37% (45% among films), against a bar of 15% and 90% for predicting no change", "least_change_taken_as_resolved": "57%"}, "mean bond length": {"bar": "missed, with an error in a change of 2.7% among films, against a bar of 2% and 22% for predicting no change", "least_change_taken_as_resolved": "4%"}, "mean coordination number": {"bar": "missed, with an error in a change of 13% (15% among films), against a bar of 10% and 69% for predicting no change", "least_change_taken_as_resolved": "17%"}}}, "density_g_per_cm3": {"mean": 6.557, "standard_error": 0.039, "cells": 6}, "youngs_modulus_gpa": {"mean": 86.256, "standard_error": 2.71, "cells": 6}, "refractive_index": {"mean": 2.113, "standard_error": 0.012, "cells": 4}, "static_dielectric_constant": {"mean": 15.474, "standard_error": 0.69, "cells": 4}, "tauc_gap_ev": {"mean": 3.043, "standard_error": 0.106, "cells": 4}, "mean_coordination": {"mean": 5.021, "standard_error": 0.041, "cells": 6}, "mean_bond_length_angstrom": {"mean": 2.045, "standard_error": 0.003, "cells": 6}, "formation_energy_ev_per_atom": {"mean": -1.82, "standard_error": 0.004, "cells": 6}, "reuss_lower_bound_on_youngs_modulus_gpa": 68.933, "neighbours": {"In": {"O": {"number": 5.66, "median_distance_angstrom": 2.153}}, "O": {"In": {"number": 1.466, "median_distance_angstrom": 2.153}, "W": {"number": 0.543, "median_distance_angstrom": 1.848}, "Zn": {"number": 1.311, "median_distance_angstrom": 2.005}}, "W": {"O": {"number": 5.184, "median_distance_angstrom": 1.848}}, "Zn": {"O": {"number": 4.407, "median_distance_angstrom": 2.005}}}, "spectrum": {"note": "Near and below the gap it includes the defect states that so fast a quench leaves.", "photon_energy_ev": [2.0, 2.5, 3.0, 3.5, 4.0, 4.5, 5.0, 5.5, 6.0], "epsilon_2": [0.0, 0.0, 0.03, 0.256, 0.768, 1.46, 2.201, 2.71, 3.152]}, "notes_on_the_results": {"remarks": ["2 of the 6 melts showed Bragg peaks at first, and ended amorphous only when cooled again, faster.", "HSE06's highest filled and lowest empty levels at Γ, which may be a defect's, lie 2.96, 3.01, 3.02, 3.06 eV apart in the cells. It puts the six levels on each side of the gap 1.13 eV further apart, on average, than r²SCAN does.", "Tauc's line is fitted to the cells' mean r²SCAN spectrum of independent electrons, raised by that much, where α is 30,000 to 200,000 cm⁻¹. α first reaches 10,000 cm⁻¹ at 3.35 eV and 100,000 cm⁻¹ at 4.30 eV.", "The cells' own indices are 2.145, 2.102, 2.092, 2.113, and those cells' mean density is 6.510 g/cm³."]}, "run_times": ["r²SCAN response to a field in our DFT code, 4 runs (99 to 104 atoms): 32 to 35 s each on one H100."]}